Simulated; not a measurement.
{"formula": "CuMg2TeO6", "space_group": "P1", "property": "altermagnetism and spin splitting", "method": {"name": "r²SCAN+U (U = 3 eV on Cu)", "program": "dft", "known_error": "Its classing of a given order agreed with a second analysis for all 137 antiferromagnets in our tests, so it is as sure as the calculated order and structure."}, "notes": ["The values leave out spin–orbit coupling.", "The remaining notes are on the crystal's structure and ground state.", "In our tests on ten oxides and oxychlorides of divalent Cu, the gap in r²SCAN with a U missed measured ones by 0.4 eV on average, and was from 1.0 too narrow to 0.4 too wide.", "r²SCAN+U can choose the wrong magnetic order, or give one to a crystal that really has none."], "structure": {"cell": {"a": 5.024, "b": 5.205, "c": 5.353, "alpha": 63.52, "beta": 89.66, "gamma": 61.92}, "sites": [["Cu", "1a", 0, 0, 0], ["Mg", "1a", 0.2122, 0.5708, 0.6228], ["Mg", "1a", 0.739, 0.542, 0.1507], ["Te", "1a", 0.5165, 0.9723, 0.5336], ["O", "1a", 0.1422, 0.076, 0.3121], ["O", "1a", 0.2946, 0.0961, 0.7992], ["O", "1a", 0.4428, 0.4132, 0.3409], ["O", "1a", 0.5922, 0.5289, 0.7908], ["O", "1a", 0.7911, 0.8066, 0.3151], ["O", "1a", 0.8995, 0.7975, 0.8101]], "relaxed_in": "r²SCAN+U (U = 3 eV on Cu)", "starting_structure": "a calculated one from the Alexandria database"}, "values": {"is_altermagnet": false, "largest_spin_moment_within_a_sphere_μB": 0.73}, "ground_state": {"method": "r²SCAN+U", "program": "dft", "energy_above_hull_meV_per_atom": 39, "magnetic_order": "antiferromagnetic"}, "notes_on_the_results": {"notes": ["In the calculated order, spins are parallel out to 5.02 Å, and opposed in all of the Cu–Cu pairs at 5.20 Å and in all at 5.26 Å. The real crystal's pattern can be another.", "It isn't an altermagnet, since a translation takes one spin's atoms to the other's, which makes the two spins' bands the same at every k-point. None of the orders that were searched is one."]}}